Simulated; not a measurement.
{"formula": "LuH3", "space_group": "P-3c1", "property": "band gap", "method": {"name": "HSE06, without phonons or spin–orbit coupling", "program": "dft", "known_error": "In our tests HSE06 closed several narrow gaps, of up to 0.3 eV, and an optical one of 0.75 eV. A zero can also be false where the real crystal has a lower symmetry."}, "caution": "The crystal's structure or ground state is in some doubt; see the notes after the results.", "structure": {"cell": {"a": 6.101, "c": 6.387}, "sites": [["Lu", "6f", 0.3381, 0, 0.25], ["H", "2a", 0, 0, 0.25], ["H", "4d", "1/3", "2/3", 0.1883], ["H", "12g", 0.0345, 0.3546, 0.9104]], "relaxed_in": "r²SCAN", "starting_structure": "a calculated one from the Materials Project"}, "values": {"band_gap_eV": 0.0}, "ground_state": {"method": "r²SCAN", "program": "dft", "energy_above_hull_meV_per_atom": 0, "band_gap_eV": 0.0, "magnetic_order": "none"}, "notes_on_the_results": {"notes": ["The bands touch, cross or nearly do, so any gap is under 0.05 eV.", "The band edges aren't followed once the gap has closed, so how far the bands overlap or have crossed is unknown.", "The remaining notes are on the crystal's structure and ground state.", "The ground state's bands, in r²SCAN, touch or overlap only slightly, and that functional can close a real gap."]}, "run_times": {"this_property": ["HSE06 single point with band energies, 2 runs (24 atoms, 5×5×5 k-mesh): 89 s (bands at 3 k-points) and 1.7 min (bands at 4 k-points) on 16 vCPUs (AMD EPYC)."]}}